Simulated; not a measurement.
{"formula": "InAs", "space_group": "F-43m", "property": "a dopant's or impurity's charge states, levels and formation energy", "of": {"defect": "Ir on In's site"}, "series": ["Guests on In's site in InAs (F-43m)", "Ir on In's site in different crystals"], "results": {"r²SCAN+rVV10": {"method": {"name": "r²SCAN+rVV10 supercell at one k-point, searched from several starting structures in PBEsol, corrected for its size, and set against HSE06's band edges, with the energies of the states that are stable or nearly so from a larger supercell of 128 atoms at four k-points", "program": "VASP 6.6.1 for the supercells and the alignment of the band edges, and our DFT code for the host's permittivities, gap in HSE06 and competing phases, with our own scripts for the search, the relaxations and the size correction", "known_error": "As it's run here, against 33 measured levels of 4d and 5d metals on a site (21 in Si or Ge), this method was 0.18 eV off on average, or 14% of the gap (35% at worst), and mostly too high, where guessing mid-gap is 26% off. Any that it didn't find in the gap (5) count as at its edge. That passed our mark. For impurities of all sorts it missed our pass mark in Ge, since it lacked over a fifth of the levels and it often mistook the change from one guest to another: 29 levels were 24% of the gap off on average, and mostly too high. The tests of the method as it's run here weren't blind: the calculation, and our rules for which values count, were refined after results on those cases had been seen, though nothing was fitted to them. Formation energies were checked only for 8 interstitial 3d metals in Si, and were 0.43 eV (16%) from measured ones on average, and mostly too low.", "formation_energies": "They are VASP's, all raised by 0.08 eV, which is our DFT code's difference from it on single points at a charge of +1, each with its own elements. That is because VASP's PAW files here are lighter."}, "values": {"host_band_gap_in_HSE06_eV": 0.43, "stable_charges": [2, 1, 0], "further_charges_may_be_stable": true, "transition_levels": [{"charges": "+2/+1", "above_valence_band_eV": 0.12, "below_conduction_band_eV": 0.3}, {"charges": "+1/0", "above_valence_band_eV": null, "below_conduction_band_eV": null}], "formation_energy_with_fermi_level_at_valence_band_top_eV": {"+2": 2.2, "+1": 2.32, "0": null}, "formation_energy_with_fermi_level_in_mid_gap_eV": 2.54, "growth_for_these_energies": {"favours_the_defect": "most", "chemical_potentials_from_elements_at_0_K_eV": {"Ir": -0.56, "In": -0.17}, "in_equilibrium_with": ["solid IrIn₃ from the Materials Project", "solid IrAs₂ from the Materials Project"]}, "unpaired_electrons": {"+2": 0, "+1": 1}}, "bader_charges": {"method": "Bader's partition of r²SCAN+rVV10's density in our DFT code, on VASP's structures and spins, in units of e. They are usually much smaller than formal charges.", "by_the_cell's_charge": {"+2": {"guest": -0.2, "atom_that_it_replaces": 0.84, "nearest_neighbours": [{"element": "As", "count": 4, "mean_charge": -0.44, "in_the_perfect_crystal": -0.84}]}, "+1": {"guest": -0.22, "atom_that_it_replaces": 0.84, "nearest_neighbours": [{"element": "As", "count": 4, "mean_charge": -0.48, "in_the_perfect_crystal": -0.84}]}}}, "second_code": {"method": "Our DFT code repeated the stable states in r²SCAN+rVV10 as single points on VASP's structures and spins, with its own PAW files and its own energies of the elements. It then searched each for a lower electronic state, with the spin free and the atoms held. The structures, the band edges, any change in a larger supercell and any hydrogen-like estimate are taken from the first calculation, so those aren't checked.", "levels_above_valence_band": {"(+2/+1)": {"VASP_eV": 0.12, "dft_eV": 0.13, "difference_as_percent_of_the_gap": 1.4}}, "formation_energy_from_the_elements_in_mid_gap": {"VASP_eV": 2.07, "dft_eV": 2.14, "difference_as_percent": 3.7}, "search_by_charge": {"+2": "It found no state more than 0.05 eV lower.", "+1": "It found no state more than 0.05 eV lower."}}}, "HSE06": {"method": {"name": "HSE06 supercell at one k-point, with the atoms relaxed from where r²SCAN+rVV10 left them after a search in PBEsol, and corrected for its size, with r²SCAN+rVV10's changes of energy in a larger supercell of 128 atoms at four k-points", "program": "Our DFT code, after the semilocal runs in VASP 6.6.1, with our own scripts for the search, the relaxations and the size correction", "known_error": "As it's run here, against 33 measured levels of 4d and 5d metals on a site (21 in Si or Ge), this method was 0.12 eV off on average, or 10% of the gap (32% at worst), and mostly too high, where guessing mid-gap is 26% off. Any that it didn't find in the gap (6) count as at its edge. That passed our mark. For impurities of all sorts it missed our pass mark in Ge, since it lacked over a fifth of the levels and it often mistook the change from one guest to another: 30 levels were 24% of the gap off on average, and mostly too high. The tests of the method as it's run here weren't blind: the calculation, and our rules for which values count, were refined after results on those cases had been seen, though nothing was fitted to them."}, "values": {"host_band_gap_eV": 0.43, "stable_charges": [2, 1, 0], "transition_levels": [{"charges": "+2/+1", "above_valence_band_eV": 0.08, "below_conduction_band_eV": 0.35}, {"charges": "+1/0", "above_valence_band_eV": 0.42, "below_conduction_band_eV": 0.0, "doubt": "One of its states may have a widely spread carrier, so it is less sure"}]}}, "DD-RSH-CAM": {"method": {"name": "DD-RSH-CAM supercell at one k-point, with the atoms relaxed from where r²SCAN+rVV10 left them after a search in PBEsol, and corrected for its size, with r²SCAN+rVV10's changes of energy in a larger supercell of 128 atoms at four k-points", "program": "Our DFT code, after the semilocal runs in VASP 6.6.1, with our own scripts for the search, the relaxations and the size correction", "known_error": "As it's run here, against 31 measured levels of 4d and 5d metals on a site (21 in Si or Ge), this method was 0.17 eV off on average, or 13% of the gap (32% at worst), and mostly too high, where guessing mid-gap is 25% off. Any that it didn't find in the gap (6) count as at its edge. That passed our mark. It gave no value for 2 more. For impurities of all sorts it missed our pass mark in Ge, since it lacked over a fifth of the levels and it often mistook the change from one guest to another: 30 levels were 23% of the gap off on average, and mostly too high. The tests of the method as it's run here weren't blind: the calculation, and our rules for which values count, were refined after results on those cases had been seen, though nothing was fitted to them."}, "values": {"host_band_gap_eV": 0.53, "stable_charges": [2, 1, 0], "transition_levels": [{"charges": "+2/+1", "above_valence_band_eV": 0.09, "below_conduction_band_eV": 0.44}, {"charges": "+1/0", "above_valence_band_eV": 0.43, "below_conduction_band_eV": 0.1, "doubt": "One of its states may have a widely spread carrier, so it is less sure"}]}}}, "agreement": "The functionals r²SCAN+rVV10, HSE06 and DD-RSH-CAM agree that this defect can turn positive (a donor level), and that it is stable at a charge of +2, +1 and 0. A level counts here however deep it is, and needn't dope the crystal. Further charges may be stable in r²SCAN+rVV10. Of the levels that can be compared, (+1/0) differs most: HSE06 and DD-RSH-CAM put it 98% and 81% of the way up their gaps, and differ by 17% of the gap. Levels that aren't settled in r²SCAN+rVV10 are left out of this comparison, and may differ more. These results aren't independent: the hybrids start from r²SCAN+rVV10's structures and spins, or from each other's, and try no other charge, and r²SCAN+rVV10 takes HSE06's band edges.", "formation_energy_from_the_elements_in_mid_gap": {"about": "The guest comes from its element at 0 K, and any atom that it replaces returns to its own, so no compound limits their chemical potentials. The Fermi level is in the middle of HSE06's gap, and each method has its own lowest charge there. The elements have r²SCAN's structures and magnetic orders in each method, but for weak moments and moves worth under 0.05 eV, and any change that r²SCAN found in a larger supercell is added in each. Unless it's noted otherwise, the r²SCAN and rev-vdW-DF2 values are VASP's, shifted by our DFT code's difference from it on single points in r²SCAN. The HSE06 value comes from the same code and supercells as its levels, with no dispersion forces. The rev-vdW-DF2 value comes from single points in VASP on r²SCAN's structures and spins, at each charge within 0.5 eV of the lowest in r²SCAN. HSE06's and rev-vdW-DF2's formation energies haven't been checked against measurements. HSE06's value rests on elemental Ir, and a hybrid is poorly suited to a metal with partly filled d bands.", "r²SCAN+rVV10": {"program": "VASP, shifted towards our DFT code", "charge": 1, "energy_eV": 2.14}, "HSE06": {"program": "our DFT code", "charge": 1, "energy_eV": 1.97, "by_charge_with_fermi_level_at_valence_band_top_eV": {"+2": 1.68, "+1": 1.75, "0": 2.17}}, "rev-vdW-DF2": {"program": "VASP, shifted towards our DFT code", "charge": 1, "energy_eV": 1.62}, "agreement": {"on_the_sign": "they agree", "spread_eV": 0.52, "spread_as_percent_of_the_mean_size": 27}}, "explaining_quantities": {"about": "These are for the first supercell, and the charges that came out stable, except those whose energy is only an estimate. Each functional relaxes from the last one's structure, and stops once it's predicted to gain under 8 meV more (16 in r²SCAN, after its first step), so distances may be a few hundredths of an Å off its own minimum, or still the last one's. One k-point can split bonds that should be equal, by as much as 6% for a soft centre in a narrow gap, and so a splitting of that size doesn't show a real distortion. A guest's move off its site may be false too. Orbitals are Kohn–Sham ones at the supercell's one k-point, which misses the band edges, and count from that functional's own valence-band top with no correction for the cell's charge, so they aren't transition levels. The nearest atoms needn't all be bonded.", "host_band_edges_on_r²SCAN+rVV10's_structure_with_the_mean_potentials_aligned": {"r²SCAN+rVV10": {"valence_band_top_eV": 0.0, "conduction_band_bottom_eV": 0.13}, "HSE06": {"valence_band_top_eV": -0.16, "conduction_band_bottom_eV": 0.26}}, "host_static_permittivity_in_HSE06_principal_values": [14.7, 14.7, 14.7], "r²SCAN+rVV10": {"moments_and_shares": "within VASP's atomic spheres", "nearest_atoms_of_the_replaced_atom_Å": {"As": [2.63, 2.63, 2.64, 2.64]}, "by_charge": {"+2": {"nearest_atoms_Å": {"As": [2.39, 2.39, 2.4, 2.4]}, "guest_off_its_site_Å": 0.06, "largest_move_of_a_host_atom_Å": 0.28, "the_cell's_moment_μB": 0, "highest_filled_orbital": {"eV": -0.29, "percent_on_the_guest": 7}, "lowest_empty_orbital": {"eV": 0.14, "percent_on_the_guest": 39}}, "+1": {"nearest_atoms_Å": {"As": [2.39, 2.4, 2.4, 2.4]}, "guest_off_its_site_Å": 0.02, "largest_move_of_a_host_atom_Å": 0.25, "the_cell's_moment_μB": 1, "moment_on_the_guest_μB": 0.37, "highest_filled_orbital": {"eV": -0.08, "percent_on_the_guest": 36}, "lowest_empty_orbital": {"eV": 0.35, "percent_on_the_guest": 43}}}}, "HSE06": {"moments_and_shares": "Hirshfeld's and Voronoi's, in our DFT code", "nearest_atoms_of_the_replaced_atom_Å": {"As": [2.63, 2.63, 2.64, 2.64]}, "by_charge": {"+2": {"no_atom_moved_in_this_functional": true, "nearest_atoms_Å": {"As": [2.39, 2.39, 2.4, 2.4]}, "guest_off_its_site_Å": 0.06, "largest_move_of_a_host_atom_Å": 0.28, "the_cell's_moment_μB": 0, "highest_filled_orbital": {"eV": -0.34, "percent_on_the_guest": 4}, "lowest_empty_orbital": {"eV": 0.46, "percent_on_the_guest": 28}}, "+1": {"no_atom_moved_in_this_functional": true, "nearest_atoms_Å": {"As": [2.39, 2.4, 2.4, 2.4]}, "guest_off_its_site_Å": 0.02, "largest_move_of_a_host_atom_Å": 0.25, "the_cell's_moment_μB": 1, "moment_on_the_guest_μB": 0.43, "highest_filled_orbital": {"eV": -0.15, "percent_on_the_guest": 22}, "lowest_empty_orbital": {"eV": 0.71, "percent_on_the_guest": 31}}, "0": {"nearest_atoms_Å": {"As": [2.38, 2.39, 2.39, 2.39]}, "guest_off_its_site_Å": 0.18, "largest_move_of_a_host_atom_Å": 0.35, "the_cell's_moment_μB": 0, "highest_filled_orbital": {"eV": -0.03, "percent_on_the_guest": 26}, "lowest_empty_orbital": {"eV": 1.14, "percent_on_the_guest": 29}}}}, "DD-RSH-CAM": {"moments_and_shares": "Hirshfeld's and Voronoi's, in our DFT code", "nearest_atoms_of_the_replaced_atom_Å": {"As": [2.63, 2.63, 2.64, 2.64]}, "by_charge": {"+2": {"nearest_atoms_Å": {"As": [2.37, 2.37, 2.38, 2.38]}, "guest_off_its_site_Å": 0.06, "largest_move_of_a_host_atom_Å": 0.3, "the_cell's_moment_μB": 0, "highest_filled_orbital": {"eV": -0.33, "percent_on_the_guest": 3}, "lowest_empty_orbital": {"eV": 0.53, "percent_on_the_guest": 26}}, "+1": {"nearest_atoms_Å": {"As": [2.39, 2.39, 2.39, 2.4]}, "guest_off_its_site_Å": 0.02, "largest_move_of_a_host_atom_Å": 0.26, "the_cell's_moment_μB": 1, "moment_on_the_guest_μB": 0.46, "highest_filled_orbital": {"eV": -0.2, "percent_on_the_guest": 20}, "lowest_empty_orbital": {"eV": 0.76, "percent_on_the_guest": 30}}, "0": {"nearest_atoms_Å": {"As": [2.38, 2.39, 2.39, 2.39]}, "guest_off_its_site_Å": 0.19, "largest_move_of_a_host_atom_Å": 0.37, "the_cell's_moment_μB": 0, "highest_filled_orbital": {"eV": -0.08, "percent_on_the_guest": 24}, "lowest_empty_orbital": {"eV": 1.2, "percent_on_the_guest": 28}}}}}, "structure": {"host": {"relaxed_in": "r²SCAN+rVV10", "relaxed_by": "our DFT code", "cell": {"a": 6.082}, "sites": [["In", "4a", 0, 0, 0], ["As", "4c", 0.25, 0.25, 0.25]], "starting_structure": "a measured one from the Crystallography Open Database"}, "defect_in_r²SCAN+rVV10": {"supercell_vectors_Å": [[9.123, 0.0, -9.123], [0.0, 9.123, -9.123], [9.123, 9.123, 0.0]], "the_16_nearest_atoms_from_the_guest_by_charge_Å": {"+2": [["As", 1.36, 1.42, 1.35], ["As", -1.35, 1.43, -1.35], ["As", -1.41, -1.33, 1.41], ["As", 1.42, -1.33, -1.41], ["In", -0.02, -2.97, -3.04], ["In", -3.04, -2.97, -0.03], ["In", 0.04, -2.96, 3.05], ["In", 3.05, -2.97, 0.04], ["In", -3.02, 0.04, -3.02], ["In", 3.03, 0.04, 3.03], ["In", -3.05, 0.12, 3.06], ["In", 3.06, 0.12, -3.05], ["In", 0.06, 3.09, -3.03], ["In", -3.03, 3.1, 0.06], ["In", -0.05, 3.09, 3.04], ["In", 3.04, 3.09, -0.05]], "+1": [["As", -1.42, 1.3, -1.42], ["As", 1.42, 1.31, 1.42], ["As", 1.38, -1.38, -1.39], ["As", -1.39, -1.38, 1.38], ["In", -3.03, 2.98, 0.02], ["In", 0.01, 2.99, -3.03], ["In", 3.04, 2.99, 0.0], ["In", 3.03, -3.0, 0.03], ["In", 0.0, 2.99, 3.04], ["In", -3.03, -3.01, -0.02], ["In", 0.03, -3.01, 3.03], ["In", -0.02, -3.01, -3.03], ["In", 3.04, 0.04, -3.03], ["In", -3.03, 0.04, 3.04], ["In", -3.06, -0.03, -3.06], ["In", 3.06, -0.02, 3.06]]}}}, "notes": {"on all the methods": ["Charges from +2 to −4 were calculated, in a supercell of 54 atoms whose images lie 12.9 Å apart. There, at one mean-value k-point, away from Γ, VASP relaxed 41 defect structures with PBEsol, and then, with r²SCAN+rVV10, the best at each charge that the defect held. A relaxation stops, often at its first step in the second functional, once it is predicted to gain under 4 meV more in the first or 8 meV in the second (16 after its first step), and that gain is counted. One that runs out of steps may have up to 50 meV left. The size correction (after Kumagai and Oba) uses a static permittivity of 14.7, from our DFT code's perturbation theory with HSE06. Of the structures in PBEsol, 16 began from random distortions, at charges of +2, +1, 0 and −1. Where PBEsol left other forms near the best there, the lowest few were relaxed in r²SCAN+rVV10 too. That stage found no clearly lower state that is counted.", "An electron that might trap itself beside it wasn't sought.", "Only the nearest neighbours are listed, so longer bonds may be left out.", "Every value leaves out spin–orbit coupling, which in r²SCAN+rVV10 narrows the host's gap by 0.11 eV (80%). It is strong in the 5d shell of Ir, so any level or spin that involves that shell is less sure.", "The host was relaxed with its symmetry kept. On a coarser k-mesh that both codes took, VASP's gap with the supercell's PAW files differs from our DFT code's in HSE06 by −0.006 eV (−1.5%), and in DD-RSH-CAM by −0.042 eV (−7.8%). The conduction-band bottom is set by our DFT code's gap, so depths below it from VASP's cells would change by as much against VASP's own.", "DD-RSH-CAM's share of exact exchange comes from the electronic permittivity in HSE06, since r²SCAN nearly closes the gap, and wasn't made self-consistent. Fitted to the screening in the random-phase approximation on r²SCAN's bands, its inverse range is 1.17 Å⁻¹.", "Spin–orbit coupling closes the host's gap in r²SCAN, or nearly does, and may invert its bands, so that gap's change may understate how far the edges move.", "The search can still miss a lower structure. In 91 settled defects of a random sample, twelve further random starting structures at each charge that they held lowered the least energy at some Fermi level by over 0.1 eV in 11, in r²SCAN's first supercell. The median of those falls was 0.4 eV (17% of the gap), and the largest 1.9 eV. Counting unstable charges too, 27 of 424 states fell by over 0.1 eV. This record's values include no such further random structures.", "To scale any error here, 0.1 eV is 23% of this crystal's gap in HSE06. The tests and other runs of ours that the methods' notes cite mostly used earlier builds of the programs."], "on r²SCAN+rVV10": ["Aligned by the mean electrostatic potential, HSE06's valence-band top lies 0.16 eV below r²SCAN+rVV10's, and its conduction-band bottom 0.14 eV above r²SCAN+rVV10's, whose gap is 0.13 eV with the supercell's settings. Unless it is said below, a deep level stays put while those edges move, so its depth changes by that edge's shift.", "With r²SCAN+rVV10, VASP also relaxed the states that are stable or nearly so in a larger supercell, of 128 atoms whose images lie 17.2 Å apart, and corrected them likewise. That changed their energies by −0.09 eV at +2, +0.11 eV at +1 and +0.29 eV at 0. In that cell they and the perfect crystal were last relaxed with four k-points in place of one, which by itself changed their energies by up to 0.11 eV. The results include those changes, while the structures are the first cell's. Any other charge takes the change of the nearest one that was repeated. Counting from the valence-band top, the first cell alone gave (+1/0) at 0.28 eV. A still larger cell might move (+2/+1) and the formation energy by up to as much again, either way.", "The level (+1/0) isn't given: a further electron may well be held like the one before it, but this method can't show how deeply. It isn't known whether the defect can turn negative.", "At a charge of +1, with one unpaired electron and 56% of the atoms' spin on one Ir, it has 4 As at 2.40 Å, where In had 4 As at 2.63 Å. At a charge of +2, it has 4 As at 2.39 Å, where In had 4 As at 2.63 Å.", "Where Ir has a partly filled d or f shell, its levels are less sure, since r²SCAN misplaces such a shell. That near the valence-band top, and at so high a charge, (+2/+1) may not lie in the gap at all, given the error of the correction for the cell's size.", "These further numbers aren't settled. By r²SCAN+rVV10's own states, at +2, +1, 0, −1, −2, −3 and −4, (+1/0) lies 0.04 eV inside the conduction band.", "These numbers aren't settled, and are only for information. With the Fermi level at the valence-band top, the formation energy came out at 2.75 eV or less at a charge of 0. A bound isn't a run's energy, but that of the next charge with a weakly bound carrier added.", "With the Fermi level at the valence-band top, the formation energy is 3.69 eV at a charge of −1, 4.98 eV at −2, 6.70 eV at −3 and 8.88 eV at −4. By these runs those charges are never stable, and in a larger cell the defect may not keep them.", "The level (+2/+1) lies inside r²SCAN's own valence band, and would leave the gap if it moved with that edge to HSE06's.", "The chemical potentials rest on energies at 0 K in r²SCAN+rVV10, by our DFT code, of the elements, the host and any competing phases, each relaxed within its symmetry and searched for lower magnetic states in small cells. Those phases were picked from lists of known and predicted crystals by earlier calculations and learned potentials' estimates, so one may have been missed. Unmeasured cells that seem to be only the host with a little of the guest weren't counted."], "on HSE06": ["Our DFT code then relaxed the perfect cell and eight of the defect's structures in HSE06, on the same lattice but without dispersion forces. The perfect cell's atoms hardly moved. The valence-band top is the perfect cell's highest level, moved by HSE06's step from its k-point to the true top, and the gap of 0.4 eV is HSE06's by our DFT code.", "A carrier that is widely spread in r²SCAN isn't shown to be localised in the hybrid. Such an electron's level is less sure, and for interstitial 3d metals in Si has come out too shallow.", "At each structure's end our DFT code searched for a lower electronic state, with the net spin free. The atoms were held in that search, so it can miss a state that is lower only once they have moved. For the states that count it found none more than 0.03 eV lower.", "With r²SCAN+rVV10, VASP also relaxed the states that are stable or nearly so in a larger supercell, of 128 atoms whose images lie 17.2 Å apart, and corrected them likewise. That changed their energies by −0.09 eV at +2, +0.11 eV at +1 and +0.29 eV at 0. In that cell they and the perfect crystal were last relaxed with four k-points in place of one, which by itself changed their energies by up to 0.11 eV. HSE06 wasn't run in that cell, and its energies at those charges are given the same changes. A still larger cell might move a level by up to as much again, either way. Any other charge takes the change of the nearest one that was repeated.", "As the Fermi level rises through the gap, the defect's charge goes from +2 to +1, then 0. (+2/+1) lies 0.08 eV above the valence-band top and 0.35 eV below the conduction-band bottom. (+1/0) lies 0.42 eV above the valence-band top and 0.00 eV below the conduction-band bottom. No negative state was found to be stable in the gap (though the crossing (0/−1) lies only 0.50 eV inside the conduction band).", "Counting from the valence-band top, the study from r²SCAN+rVV10's energies, in the same gap, has (+2/+1) at 0.13 eV; (+1/0) not settled.", "At a charge of 0, it has 4 As at 2.39 Å, where In had 4 As at 2.63 Å. At a charge of +1, with one unpaired electron and 43% of the atoms' spin on one Ir, it has 4 As at 2.40 Å, where In had 4 As at 2.63 Å. At a charge of +2, it has 4 As at 2.39 Å, where In had 4 As at 2.63 Å.", "The defect's own relaxation in HSE06 gained 0.00 eV at +2, 0.00 eV at +1, 0.01 eV at 0, 0.01 eV at −1, 0.00 eV at −2, 0.00 eV at −3 and 0.01 eV at −4.", "Where Ir has a partly filled d or f shell, its levels are less sure, since its starting structures and spins come from semilocal functionals, and a hybrid too can misplace such a shell. That near the valence-band top, and at so high a charge, (+2/+1) may not lie in the gap at all, given the error of the correction for the cell's size."], "on DD-RSH-CAM": ["Our DFT code then relaxed the perfect cell and eight of the defect's structures in DD-RSH-CAM, on the same lattice but without dispersion forces. The perfect cell's atoms hardly moved. The valence-band top is the perfect cell's highest level, moved by DD-RSH-CAM's step from its k-point to the true top, and the gap of 0.5 eV is DD-RSH-CAM's by our DFT code. DD-RSH-CAM's share of exact exchange falls from 100% at short range to 8% at long range, which is the inverse of the crystal's electronic permittivity, and is half way between at 0.4 Å.", "A carrier that is widely spread in r²SCAN isn't shown to be localised in the hybrid. Such an electron's level is less sure, and for interstitial 3d metals in Si has come out too shallow.", "At each structure's end our DFT code searched for a lower electronic state, with the net spin free. The atoms were held in that search, so it can miss a state that is lower only once they have moved. For the states that count it found none more than 0.03 eV lower.", "With r²SCAN+rVV10, VASP also relaxed the states that are stable or nearly so in a larger supercell, of 128 atoms whose images lie 17.2 Å apart, and corrected them likewise. That changed their energies by −0.09 eV at +2, +0.11 eV at +1 and +0.29 eV at 0. In that cell they and the perfect crystal were last relaxed with four k-points in place of one, which by itself changed their energies by up to 0.11 eV. DD-RSH-CAM wasn't run in that cell, and its energies at those charges are given the same changes. A still larger cell might move a level by up to as much again, either way. Any other charge takes the change of the nearest one that was repeated.", "As the Fermi level rises through the gap, the defect's charge goes from +2 to +1, then 0. (+2/+1) lies 0.09 eV above the valence-band top and 0.44 eV below the conduction-band bottom. (+1/0) lies 0.43 eV above the valence-band top and 0.10 eV below the conduction-band bottom. No negative state was found to be stable in the gap (though the crossing (0/−1) lies only 0.41 eV inside the conduction band).", "Counting from the valence-band top, the study from r²SCAN+rVV10's energies, in HSE06's gap of 0.4 eV, has (+2/+1) at 0.13 eV; (+1/0) not settled. That puts (+2/+1) 0.30 eV below HSE06's conduction-band bottom.", "At a charge of 0, it has 4 As at 2.38 Å, where In had 4 As at 2.63 Å. At a charge of +1, with one unpaired electron and 46% of the atoms' spin on one Ir, it has 4 As at 2.39 Å, where In had 4 As at 2.63 Å. At a charge of +2, it has 4 As at 2.38 Å, where In had 4 As at 2.63 Å.", "The defect's own relaxation in DD-RSH-CAM gained 0.01 eV at +2, 0.00 eV at +1, 0.01 eV at 0, 0.01 eV at −1, 0.00 eV at −2, 0.00 eV at −3 and 0.01 eV at −4.", "Where Ir has a partly filled d or f shell, its levels are less sure, since its starting structures and spins come from semilocal functionals, and a hybrid too can misplace such a shell. That near the valence-band top, and at so high a charge, (+2/+1) may not lie in the gap at all, given the error of the correction for the cell's size."]}, "run_times": ["HSE06 single point, with a search for lower states, in our DFT code (54 atoms): 222 s on 8 vCPUs (AMD EPYC).", "HSE06 relaxation, with a search for lower states, in our DFT code (54 atoms): 117 s on 8 vCPUs (AMD EPYC).", "HSE06 band edges of the host in our DFT code (2 atoms): 5 s on 16 vCPUs (AMD EPYC).", "HSE06 relaxation, with a search for lower states, in our DFT code, 8 runs (54 atoms): 13 to 31 s each on one H200.", "DD-RSH-CAM single point, with a search for lower states, in our DFT code (54 atoms): 244 s on 8 vCPUs (AMD EPYC).", "DD-RSH-CAM relaxation, with a search for lower states, in our DFT code (54 atoms): 112 s on 8 vCPUs (AMD EPYC).", "DD-RSH-CAM band edges of the host in our DFT code (2 atoms): 6 s on 16 vCPUs (AMD EPYC).", "DD-RSH-CAM relaxation, with a search for lower states, in our DFT code, 8 runs (54 atoms): 21 to 50 s each on one H200.", "HSE06 single point of a reference in our DFT code, 2 runs (1 atoms): 15 to 16 s each on 8 vCPUs (AMD EPYC).", "r²SCAN+rVV10 single point, with a search for lower states, in our DFT code, 3 runs (54 atoms): 62 to 118 s each on 8 vCPUs (AMD EPYC).", "r²SCAN+rVV10 single point of a reference in our DFT code, 2 runs (1 atoms): 4 to 10 s each on 8 vCPUs (AMD EPYC, Intel Xeon)."]}